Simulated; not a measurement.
{"step": "H in the N vacancy → the vacancy + H on a nearby anion, in a cell of charge +2", "site": "a vacancy of N", "place": "1.3 Å into the GaN from interface 1, the Ga face, (0001), of GaN under SiO₂", "stack": "SiO₂ on the polar faces of GaN", "series": ["the reactions of one N vacancy (at N133, a vacancy of N) in a stack of SiO₂ on the polar faces of GaN, by the reagent", "the step H in the N vacancy → the vacancy + H on a nearby anion, in a cell of charge +2, at the N vacancy of GaN in a stack of SiO₂ on the polar faces of GaN, by its depth at interface 1, the Ga face, (0001), of GaN under SiO₂"], "model": "The clean cell has 266 atoms and is 11.5 × 11.5 Å in the plane. It repeats 12 Å of GaN and 13 Å of amorphous SiO₂, with no vacuum. In the plane the GaN has r²SCAN's lattice constant (a = 3.184 Å). The film is one small, fully bonded network of about 2.3 g/cm³, which stands in for the glass. Interface 1 has 12 Ga–O bonds to the film. Interface 2 has seven N–Si and four N–Ga bonds to the film, with four Ga atoms in the film beside it. Both faces' bonding was chosen by counting electrons, to fill every bond and to offset the crystal's polarisation. The cell has one threefold Ga atom and three threefold O atoms. The cell is one of 48 networks that were annealed by switching bonds under a model of springs, with six H atoms on chosen sorts of site. The learned potential PET-MAD relaxed the lowest, and r²SCAN chose among eight for a low energy, a clean gap, a small field in the channel and a usual density. The cell was aged until 47 anneals and pushes with PET-MAD proposed nothing that r²SCAN put 0.01 eV lower. r²SCAN then relaxed its atoms and its period. A real interface has many local structures, and this is only one.", "method": "Plane-wave PAW DFT in our DFT code, with waves that fade out about a cutoff of 510 eV and end at 561, the one k-point (¼, ¼, ¼) and 0.01 eV of Gaussian smearing. A model of springs sketched routes for this step, with its possible partners and the sides from which they meet. A learned potential followed those, and proposed 4 routes. The meta-GGA r²SCAN took a single point at each one's top, and relaxed the ends of the lowest 2, with all atoms free in a fixed lattice. It ran a climbing-image nudged elastic band of five inner images on 1 of them. The screened hybrid HSE06 then relaxed that route's ends and band again. The values in the double range-separated hybrid HISS are single points on HSE06's structures. A charge's periodic images are removed by this study's own solution of Komsa and Pasquarello's model for layered dielectrics. A band edge is the bulk's in the same functional, lined up by the potential in its layer. Every functional's start, top and end were solved with a search for lower electronic states. This is one step at one site of one model, and another mechanism can be lower. The energies have no vibrations, tunnelling or temperature.", "known_errors": "Against 10 measured activation energies of H₂'s reaction with dangling bonds and of the H's loss, with zero-point terms, HSE06 was 0.35 eV off on average (16% of their size). That missed our marks, but beat predicting no change between like cases. The others' mean misses were: HISS 0.36 eV (17%), r²SCAN 0.39 eV (18%). At the Si and Ge of a channel, its barriers counted from H₂ in the gas were on average 0.33 eV too low (21%), and its energies to free an H atom 0.48 eV too high (18%). Some of the measured barriers count from H₂ dissolved in the oxide, which could move that first error by 0.1 eV (6%) either way. Those are all in Si, SiGe, SiC or SiO₂, and no other material's, passivant's or step's energy was checked. In 162 cases drawn at random, a wider search from another seed found a top over 0.1 eV lower in r²SCAN for 11, by up to 1.05 eV (65% of its barrier). In 124 cases, VASP's r²SCAN barrier on the same structures differed by 0.01 eV on average (0.9%).", "notes": ["The two paths differ in whether Ga118–H267 changes, so some of the functionals' spread may come from that."], "conventions": "The reaction energy is the end's less the start's. Each is this route's own local minimum, with the reactants or the products side by side, and their lowest form can lie well under it. Atoms keep their numbers in the clean stack, but for added ones and the site's own H, which follow those, and z runs across the layers. Each near atom is given in one periodic image, so a bond may cross the cell's edge. An IAO charge is an atom's charge in our DFT code's intrinsic atomic orbitals. This thin cell's gap is wider than the bulk's, so it can hold a carrier on atoms that it would leave in a thick layer.", "bonds_in_HSE06": {"broken": ["Ga149–O152", "Ga149–H267"], "formed": ["O247–H267"]}, "barrier_eV": {"HSE06": 1.33, "HISS": 1.48, "r²SCAN": 1.3}, "reverse_barrier_eV": {"HSE06": 1.84, "HISS": 1.89, "r²SCAN": 1.72}, "reaction_energy_eV": {"HSE06": -0.51, "HISS": -0.41, "r²SCAN": -0.42}, "agreement_of_the_functionals": {"spread_of_the_barrier": "0.18 eV, or 14% of HSE06's barrier", "all_give_the_reaction_energy_one_sign": true}, "paths": {"HSE06": {"distance_along_it_angstrom": [0.0, 0.95, 1.91, 2.95, 4.05, 5.09, 6.16], "uncorrected_energy_eV": [0.0, 0.15, 0.4, 1.4, 0.13, -0.32, -0.52], "lengths_angstrom": {"Ga146–H267": [2.57, 2.44, 2.56, 2.27, 2.38, 2.48, 2.56], "Ga149–O152": [1.98, 2.26, 2.88, 3.09, 3.36, 3.24, 3.09], "Ga149–H267": [1.8, 1.66, 1.57, 1.83, 2.87, 3.74, 4.33], "O247–H267": [3.18, 2.94, 2.54, 1.34, 0.97, 0.97, 0.98]}}, "r²SCAN": {"distance_along_it_angstrom": [0.0, 0.99, 2.04, 3.02, 4.11, 5.05, 6.26], "uncorrected_energy_eV": [0.0, 0.14, 0.44, 1.37, 0.21, -0.21, -0.42], "lengths_angstrom": {"Ga118–H267": [1.92, 2.65, 3.27, 3.86, 4.33, 4.89, 5.5], "Ga146–H267": [2.59, 2.37, 2.56, 2.27, 2.39, 2.47, 2.55], "Ga149–O152": [1.97, 2.16, 2.92, 3.11, 3.38, 3.26, 3.11], "Ga149–H267": [1.8, 1.66, 1.57, 1.82, 2.83, 3.62, 4.31], "O247–H267": [3.2, 2.89, 2.48, 1.34, 0.98, 0.98, 0.99]}}}, "hydrogen's_vibrations_in_r²SCAN": {"moving_atoms_with_all_others_held": ["H267"], "harmonic_modes_per_cm": {"start": [727, 860, 1099], "top": ["1155i", 950, 1075], "end": [712, 1062, 3273]}, "zero_point_energy_to_add_eV": {"barrier": {"H": -0.041, "D": -0.029}, "reverse_barrier": {"H": -0.187, "D": -0.132}, "reaction_energy": {"H": 0.146, "D": 0.104}}}, "rates": {"about": "Estimates as (kT/h) exp(−barrier/kT), with any zero-point term above, and with no entropy or tunnelling. They are for atoms that already lie as at that end, so the supply of a reactant isn't in them. A barrier under 0.15 eV has none, nor has a path with no top between its ends, or an end that is held or that lies over a dip. The isotope ratio is from the harmonic partition functions of the modes above. An error of 0.1 eV is a factor of 18 at 125 °C, and of 6 at 400 °C.", "forward at 125 °C": {"log10_per_second": {"HSE06": -3.4, "HISS": -5.3, "r²SCAN": -3.0}, "spread_in_decades": 2.3, "rate_over_that_with_D_for_every_moving_H": 1.6}, "forward at 400 °C": {"log10_per_second": {"HSE06": 3.5, "HISS": 2.4, "r²SCAN": 3.7}, "spread_in_decades": 1.3, "rate_over_that_with_D_for_every_moving_H": 1.5}, "reverse at 125 °C": {"log10_per_second": {"HSE06": -8.0, "HISS": -8.6, "r²SCAN": -6.5}, "spread_in_decades": 2.1, "rate_over_that_with_D_for_every_moving_H": 5.1}, "reverse at 400 °C": {"log10_per_second": {"HSE06": 0.8, "HISS": 0.4, "r²SCAN": 1.7}, "spread_in_decades": 1.3, "rate_over_that_with_D_for_every_moving_H": 2.7}}, "electrons_in_HSE06": {"gap of GaN, eV": 3.21, "start": {"iao_charges": {"H267": -0.18, "Ga149": 0.93, "Ga147": 1.01, "Ga146": 0.99, "Ga118": 0.82, "O247": -0.83}, "localised orbitals over the valence edge of GaN": [{"eV": 2.95, "spin": "both", "filling": 0.0, "largest_shares": {"Ga149": 0.12, "H267": 0.08, "N135": 0.05, "Ga118": 0.04}}]}, "top": {"iao_charges": {"H267": 0.18, "Ga149": 0.56, "Ga147": 0.98, "Ga146": 1.03, "Ga118": 0.86, "O247": -0.77}, "localised orbitals over the valence edge of GaN": [{"eV": -0.51, "spin": "both", "filling": 1.0, "largest_shares": {"H267": 0.18, "Ga149": 0.15, "O247": 0.14, "N123": 0.11}}, {"eV": 2.48, "spin": "both", "filling": 0.0, "largest_shares": {"Ga118": 0.21, "Ga149": 0.16, "H267": 0.11, "Ga146": 0.06}}]}, "end": {"iao_charges": {"H267": 0.42, "Ga149": 0.65, "Ga147": 0.98, "Ga146": 0.78, "Ga118": 0.76, "O247": -0.73}, "localised orbitals over the valence edge of GaN": [{"eV": 2.71, "spin": "both", "filling": 0.0, "largest_shares": {"Ga149": 0.25, "Ga146": 0.12, "Ga118": 0.07, "N135": 0.06}}]}}, "ends_in_HSE06": {"start": [{"atom": "H267", "bonds_angstrom": {"Ga149": 1.799}}, {"atom": "Ga149", "bonds_angstrom": {"H267": 1.799, "N123": 1.878, "N135": 1.924, "O152": 1.977}, "bond_angles_degrees": [80.3, 100.0, 103.6, 108.1, 111.2, 148.4]}, {"atom": "Ga147", "bonds_angstrom": {"O241": 1.814, "N131": 1.923, "N134": 1.932, "O261": 2.111}, "bond_angles_degrees": [77.4, 83.6, 110.5, 113.3, 115.2, 131.5]}, {"atom": "Ga146", "bonds_angstrom": {"O247": 1.747, "N128": 1.858, "N130": 1.879}, "bond_angles_degrees": [116.2, 116.5, 123.9]}, {"atom": "Ga118", "bonds_angstrom": {"N104": 1.896, "N102": 1.901, "N101": 1.902}, "bond_angles_degrees": [112.5, 113.5, 116.5]}, {"atom": "O247", "bonds_angstrom": {"Si201": 1.618, "Ga146": 1.747}, "bond_angles_degrees": [122.7]}], "end": [{"atom": "H267", "bonds_angstrom": {"O247": 0.982}}, {"atom": "Ga149", "bonds_angstrom": {"N123": 1.899, "N135": 1.938}, "bond_angles_degrees": [108.3]}, {"atom": "Ga147", "bonds_angstrom": {"O241": 1.82, "N131": 1.923, "N134": 1.925, "O261": 2.138}, "bond_angles_degrees": [76.8, 82.9, 108.1, 114.3, 117.4, 128.3]}, {"atom": "Ga146", "bonds_angstrom": {"N130": 1.904, "O247": 1.907, "N128": 1.93}, "bond_angles_degrees": [100.1, 107.7, 115.0]}, {"atom": "Ga118", "bonds_angstrom": {"N102": 1.893, "N101": 1.894, "N104": 1.906}, "bond_angles_degrees": [113.9, 114.5, 116.3]}, {"atom": "O247", "bonds_angstrom": {"H267": 0.982, "Si201": 1.73, "Ga146": 1.907}, "bond_angles_degrees": [109.5, 120.9, 127.3]}]}, "near_atoms_in_HSE06_angstrom": {"start": {"H267": [-0.15, 0.34, -1.68], "O247": [-0.87, -1.35, 0.92], "Ga149": [1.45, 0.69, -0.95], "Ga146": [-1.08, -1.87, -0.73], "Si201": [0.58, -1.25, 1.63], "O152": [1.55, -0.76, 0.39], "O241": [-1.46, 1.89, 1.27], "O260": [0.62, -0.1, 2.74], "Ga147": [-2.15, 2.1, -0.4], "N123": [2.72, -0.43, -1.78], "Ga148": [2.11, -2.07, -1.02], "N130": [0.37, -2.78, -1.51], "N135": [1.76, 2.53, -1.4], "N128": [-2.83, -1.99, -1.35], "O242": [1.08, -2.67, 2.17], "O233": [-1.65, -1.14, 3.41], "Si182": [-0.54, -0.01, 3.87], "Ga118": [-0.44, 0.34, -3.61], "N131": [-3.54, 1.16, -1.33], "N101": [-0.96, -1.44, -4.02], "Ga115": [0.38, -2.73, -3.49], "N104": [1.3, 0.87, -4.15], "O229": [-4.24, -0.51, 1.2], "Ga145": [-0.06, -4.62, -0.95], "Ga113": [-2.75, -1.95, -3.4], "N102": [-1.79, 1.61, -4.05], "Si180": [-2.29, -2.65, 3.56], "O225": [-3.0, -3.32, 2.24], "Ga140": [-3.35, -3.85, -0.9]}, "top, those over 0.1 Å from the start": {"H267": [0.0, 0.0, 0.0], "O247": [-0.42, -1.03, 0.75], "Ga149": [1.25, 0.86, -1.01], "Si201": [0.9, -1.44, 1.74], "O152": [2.16, -1.48, 0.77], "O260": [0.84, -0.23, 2.81], "N123": [2.61, -0.34, -1.66], "N135": [1.79, 2.65, -1.5], "O242": [0.78, -2.86, 2.46], "O233": [-1.54, -1.24, 3.31], "Si182": [-0.42, -0.14, 3.84], "Ga118": [-0.48, 0.38, -3.85]}, "end, those over 0.1 Å from the start": {"H267": [-1.38, -1.3, 1.54], "O247": [-0.65, -1.52, 0.93], "Ga149": [1.14, 0.79, -1.29], "Ga146": [-0.9, -1.42, -0.96], "Si201": [0.85, -1.53, 1.78], "O152": [1.96, -1.44, 0.68], "O260": [0.71, -0.23, 2.72], "N123": [2.6, -0.35, -1.7], "N135": [1.72, 2.62, -1.49], "N128": [-2.74, -1.86, -1.33], "O242": [0.9, -2.87, 2.62], "O233": [-1.59, -1.25, 3.3], "Si182": [-0.46, -0.13, 3.85], "Ga145": [-0.07, -4.51, -0.91], "Si180": [-2.24, -2.76, 3.63], "O225": [-2.93, -3.4, 2.3], "Ga140": [-3.27, -3.74, -0.9]}}, "run_times": ["r²SCAN relaxation in our DFT code (266 atoms): 59 s on 16 vCPUs (AMD EPYC).", "r²SCAN single point with a search for lower states in our DFT code, 4 runs (266 atoms): 201 to 222 s each on 16 vCPUs (AMD EPYC, Intel Xeon).", "sketches of the reaction's routes from a model of springs, 2 runs: 4 to 7 s each on 2 vCPUs (AMD EPYC).", "searches for saddles and their ends with a learned potential, and not DFT, 2 runs (266 atoms): 36 to 52 s each on one shared H100.", "r²SCAN single point in our DFT code, 14 runs (266 atoms): 44 to 125 s each on 16 vCPUs (AMD EPYC, Intel Xeon).", "r²SCAN relaxation of a reaction's end in our DFT code, 24 runs (266 atoms): 94 to 298 s each on 16 vCPUs (AMD EPYC, Intel Xeon).", "r²SCAN elastic band in our DFT code, 2 runs (266 atoms): 1,252 to 1,342 s each on 16 vCPUs (Intel Xeon).", "HSE06 relaxation in our DFT code (266 atoms): 371 s on 16 vCPUs (AMD EPYC).", "HSE06 single point with a search for lower states in our DFT code, 4 runs (266 atoms): 36 to 42 s each on one H200.", "HSE06 relaxation of a reaction's end in our DFT code, 2 runs (266 atoms): 14 s each on one H200.", "HSE06 elastic band in our DFT code (266 atoms): 103 s on one H200.", "HISS single point with a search for lower states in our DFT code, 4 runs (266 atoms): 51 to 93 s each on one H200.", "r²SCAN displacements of hydrogen in our DFT code, 3 runs (266 atoms): 191 to 226 s each on 16 vCPUs (AMD EPYC, Intel Xeon).", "search of the reaction's routes with the learned potential PET-MAD (266 atoms): 981 s on 16 vCPUs (AMD EPYC)."]}